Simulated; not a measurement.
{"formula": "PdAl2", "space_group": "Fm-3m", "property": "optical response and colour of a metal", "method": {"name": "r²SCAN", "program": "dft", "known_error": "In our tests on 21 metals, its reflectance near 633 nm missed the measured one by 4 percentage points in the median, but by 19 to 28 in copper, TiN and AuAl₂, and in an earlier test by 38 in VN."}, "notes": ["The spectrum is that of independent particles, without local fields or spin–orbit coupling. The free electrons' damping isn't calculated, but taken as 0.1 eV. The transitions between bands are smeared by 0.1 eV, and their lifetimes, which would smooth peaks and dips, are left out.", "A reflectance is a flat surface's at normal incidence, and the colour is that of its mirror reflection in daylight. They and ε are means over polarisations. The film is free-standing and has that mean ε, and the sunlight is AM1.5G. The sphere is far smaller than the wavelength, and a value for a range is a mean over photon energy. The dip is the lowest clear local minimum from 390 to 750 nm, and its place is only rough.", "The lowest plasmon is taken as the first energy at which ε₁ rises through zero with an ε₂ under 2, or under 5 if that zero is sharp. The strongest peak of energy loss can lie far higher."], "values": {"unscreened_plasma_energy_of_free_electrons_eV": 8.53, "lowest_plasmon_eV": 2.85, "interband_onset_eV": null, "width_of_clear_window_above_plasmon_eV": 0.0, "reflectance_percent": {"450 nm": 41, "550 nm": 87, "633 nm": 91, "650 nm": 92}, "permittivity_at_633_nm": {"ε1": -15, "ε2": 3.0}, "dip_in_reflectance": {"wavelength_nm": 420, "reflectance_percent": 15}, "interband_ε2": {"0.5 eV": 36, "0.75 eV": 24, "1 eV": 15, "1.25 eV": 6.6, "1.5 eV": 3.9, "2 eV": 2.0, "3 eV": 2.8, "5 eV": 6.1}, "plasmonic_quality_−ε1/ε2_at_633_nm": 5.1, "colour_CIELAB": {"L*": 94, "a*": -10, "b*": 35, "C*": 37}, "sunlight_absorbed_by_an_opaque_piece_percent": 17, "daylight_through_a_10_nm_film_percent": 60, "absorption_of_a_small_sphere_in_water_um2_per_um3": {"400 to 700 nm": 39, "700 to 1350 nm": 0.97}, "mean_interband_ε2_from_800_to_2500_nm": 15}, "structure": {"cell": {"a": 5.902}, "sites": [["Pd", "4a", 0, 0, 0], ["Al", "8c", 0.25, 0.25, 0.25]], "relaxed_in": "r²SCAN", "starting_structure": "a calculated one from the Materials Project"}, "ground_state": {"method": "r²SCAN", "program": "dft", "energy_above_hull_meV_per_atom": 39, "magnetic_order": "none"}, "notes_on_the_results": {"notes": ["With the transitions between bands, the lowest plasmon lies at 2.85 eV, where the mean ε₁ rises through zero and ε₂, with the free electrons' part, is 2.3. With such a loss a zero counts only if its width is under a fifth of its energy, and this one's is 0.32 eV.", "Up to 8 eV, the mean ε₂ of the transitions between bands has a local peak of 14 at 3.9 eV. It is already over 1 at 0.3 eV, the lowest energy that is looked at, so no onset is given. It is over 1 at the plasmon, so no clear window, in which it would stay under 1, opens there.", "Between 0.5 and 5 eV, a small sphere of it in water absorbs with its most prominent peak at 2.62 eV, where its cross-section for each volume is 151 μm² per μm³ and ε is −3.5 + 1.9i. The sphere's plasmon needs ε₁ near −3.5 and a small ε₂."]}, "run_times": {"this_property": ["r²SCAN single point with independent-particle optics (3 atoms, 11×11×11 k-mesh, 21 empty bands): 10 s on 4 vCPUs (AMD EPYC)."]}}